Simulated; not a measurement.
{"formula": "Bi2NiO6", "space_group": "P4_2/mnm", "property": "surface energy and work function", "of": {"face": "(1 1 0)", "termination": "O, with 2 O at 0.09 Å beneath it as cut"}, "method": {"name": "r²SCAN on a slab", "program": "dft", "known_error": "In our r²SCAN tests on four faces of Fe and Ni, work functions were 0.25 to 1.0 eV too low, and Fe's mean surface energy matched measurement; other magnets' are untested."}, "notes": ["The surface stress is rough: in our test on one face of a metal, it went from 0.8 to 1.9 N/m with the mesh and the thickness.", "The moments are sizes, for each element's outermost atoms, however deep those lie. Each is within a sphere whose radius is about 0.4 of its atom's shortest bond, so a change in that bond at the face changes the value by that alone.", "The cut breaks 6.0 Bi–O (2.12 Å) and 3.0 Ni–O (2.03 Å) bonds per nm², for the two new faces together.", "The slab's atoms weren't shaken in DFT, so any distortion that orders the orbitals at the face may have been missed. In our tests with a U on six faces whose ions have a choice of orbitals, shaking lowered two surface energies, by 12 and 23%.", "The slab is bare and stoichiometric. A learned potential (PET-OMat) chose its cut and starting positions, from which r²SCAN relaxed it. A reconstruction may have been missed, and no other thickness was tried.", "The values leave out spin–orbit coupling.", "The remaining notes are on the crystal's structure and ground state.", "Without a U, r²SCAN can turn an insulating oxide or halide with moments into a metal.", "r²SCAN can give a metal moments that are too large, or that the real one lacks, and can choose the wrong order."], "caution": "Some of these results are doubtful; see the notes after them.", "structure": {"cell": {"a": 4.818, "c": 9.725}, "sites": [["Bi", "4e", 0, 0, 0.3331], ["Ni", "2a", 0, 0, 0], ["O", "4f", 0.2975, 0.2975, 0], ["O", "8j", 0.3107, 0.3107, 0.3388]], "relaxed_in": "r²SCAN", "starting_structure": "a calculated one from the Materials Project", "slab": {"atoms": 108, "thickness_A": 10.2, "surface_cell": {"a": 9.72, "b": 13.63, "gamma": 90.0}}}, "values": {"surface_energy_J_per_m2": 0.81, "work_function_eV": 6.53, "tensile_surface_stress_averaged_over_directions_N_per_m": 1.3, "outer_atoms_move_out_from_slab_middle_A": {"O": 0.05}, "moment_within_spheres_of_topmost_atoms_μB": {"Ni": {"least": 0, "greatest": 1.59}}, "their_moment_within_spheres_in_the_crystal_μB": {"Ni": 1.59}}, "ground_state": {"method": "r²SCAN", "program": "dft", "energy_above_hull_meV_per_atom": 56, "magnetic_order": "antiferromagnetic"}, "notes_on_the_results": {"notes": ["The slab was started in the crystal's magnetic order, and no other was tried at the face. Some Ni atoms near a face lost over 1.5 μB. That may be real, but the run may also have settled in a higher state, which would make its values false.", "In r²SCAN+U (U = 2.4 eV on Ni) the crystal has a gap of 0.11 eV. Here it's relaxed and cut without the U, which our slabs keep only for closed shells, or for magnets with a clear gap. The slab's d or f electrons may still have settled in other orbitals than the crystal's, which isn't checked directly."]}, "run_times": {"this_property": ["The learned potential PET-OMat, first guess at the structure, which DFT may not use (36 atoms): 11 s on 4 vCPUs (AMD EPYC).", "The learned potential PET-OMat, screening and relaxations of candidate slabs, 6 runs: from 12 s (at most 96 atoms) to 6.7 min (at most 150 atoms, 6 faces) on 16 vCPUs (Intel Xeon), summing to 14 min.", "r²SCAN relaxation in a fixed cell, 4 runs (spin-polarised, cell with vacuum): from 5.4 min (108 atoms, 12 k-points, 8 steps) to 17 min (72 atoms, 32 k-points, 17 steps) on 16 vCPUs (AMD EPYC), summing to 35 min.", "r²SCAN single point, 2 runs (spin-polarised, cell with vacuum): 5.7 min (108 atoms, 24 k-points) and 6.0 min (72 atoms, 72 k-points) on 32 vCPUs (AMD EPYC).", "r²SCAN single point, 5 runs (spin-polarised): from 2.2 min (36 atoms, 504 k-points) to 7.4 min (72 atoms, 72 k-points, cell with vacuum) on 16 vCPUs (AMD EPYC), summing to 24 min.", "r²SCAN single point with band energies (72 atoms, 72 k-points, bands at 22 k-points, spin-polarised, cell with vacuum): 7.3 min on 32 vCPUs (AMD EPYC).", "Together these used 30 vCPU-hours.", "These runs were for 4 cuts of its faces together."]}}